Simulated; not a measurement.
{"formula": "NiIn", "space_group": "Pm-3m", "property": "Bader charges", "method": {"name": "r²SCAN, with Bader's analysis of the density", "program": "our DFT code", "known_error": "In our tests on over 100 crystals, our DFT code's and VASP's mean charges of an element differed by 0.01 e in the median, and by about 0.3 e at most, in perchlorates, where our DFT code's match a calculation with all the electrons."}, "notes": ["A Bader charge is not an oxidation state: in a salt it's usually smaller, and in an alloy it also counts how the atoms share the space.", "Our own script averages the atoms' charges, and gives any maximum of the density on a bond between two like atoms of a non-metal or metalloid to those atoms.", "Electrons between the atoms, as in an electride, count as an atom's unless the density has a maximum there.", "The remaining notes are on the crystal's structure and ground state.", "A real form can lie above another if it is made at high pressure or temperature. DFT can also misrank two forms, as r²SCAN puts rutile above anatase, and hcp Co above bcc."], "caution": "The crystal's structure or ground state is in some doubt; see the notes after the results.", "values": {"mean_charges_e": {"Ni": -0.36, "In": 0.36}, "mean_basin_volumes_Å3": {"Ni": 13.7, "In": 16.5}}, "structure": {"cell": {"a": 3.114}, "sites": [["Ni", "1a", 0, 0, 0], ["In", "1b", 0.5, 0.5, 0.5]], "relaxed_in": "r²SCAN", "starting_structure": "a calculated one from the Materials Project"}, "ground_state": {"method": "r²SCAN", "program": "our DFT code", "energy_above_hull_meV_per_atom": 106, "magnetic_order": "none"}, "notes_on_the_results": {"notes": ["The remaining notes are on the crystal's structure and ground state.", "The crystal lies 106 meV per atom above another structure of this formula, one from the Materials Project in space group P6/mmm."]}, "run_times": {"this_property": ["Our DFT code, r²SCAN single point with Bader charges (2 atoms, 6,750 k-points): 3 s on 4 vCPUs (AMD EPYC)."]}}